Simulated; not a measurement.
{"formula": "Nb4Au", "space_group": "Fmmm", "property": "Mössbauer parameters", "of": {"nucleus": "197Au"}, "method": {"name": "r²SCAN", "program": "dft", "known_error": "Those of linear gold(I) were 11 to 38% too small, and those of square-planar gold(III) up to 1.9 mm/s off, most of all where the measured one is near zero."}, "notes": ["Spin–orbit coupling is left out, which can move the gradients at and beside Au. In our tests it moved some heavy elements' by next to nothing, and Bi's in Bi₂Se₃ by over half.", "Where the asymmetry is near 1, the signs and Vzz's axis say little.", "The line was fitted to shifts from −1.47 to +2.45 mm/s, so one outside that range may be further off."], "structure": {"cell": {"a": 3.437, "b": 4.411, "c": 23.448}, "sites": [["Nb", "8i", 0, 0, 0.199], ["Nb", "8i", 0, 0, 0.4011], ["Au", "4a", 0, 0, 0]], "relaxed_in": "r²SCAN", "starting_structure": "a calculated one, made by putting other elements into a structure from the Materials Project or the Crystallography Open Database and relaxing it with the learned potential PET-OMat"}, "values": {"sites": {"Au": {"isomer_shift_mm_per_s": null, "quadrupole_splitting_mm_per_s": -1.92, "Vzz_1e21_V_per_m2": -16.3, "asymmetry": 0.84, "Vzz_axis": "along c"}}}, "ground_state": {"method": "r²SCAN", "program": "dft", "energy_above_hull_meV_per_atom": 35, "magnetic_order": "none"}, "notes_on_the_results": {"notes": ["The parameters are for atoms at rest. Velocities are for the γ ray of 77.3 keV. The splitting has the sign of eQVzz, for the ground level's tabulated quadrupole moment Q of +547 mb (Stone, IAEA, INDC(NDS)-0833, 2021).", "At Au the isomer shift comes out as +2.87 mm/s.", "By Löwdin's projections in the DFT code, Au's d orbitals hold 9.58 electrons, and dxy + dx²−y² − (dxz + dyz)/2 − dz² is +0.05, with z along the axis of Vzz. These counts move charge from anions to cations, so they compare only between sites with like neighbours, and to about 0.03 electron. A positive imbalance makes Vzz more positive, but uneven p orbitals, which aren't counted, often outweigh it.", "The isomer shift is against a source in Pt, from the density at the nucleus by a straight line that is fitted to the measured shifts of 12 sites. It misses those by nearly a fifth of their range, so the shift isn't given as a value."]}, "run_times": {"this_property": ["r²SCAN single point with electric field gradients (5 atoms, 4,375 k-points): 1.7 min on 4 vCPUs (Intel Xeon).", "r²SCAN single point with electric field gradients on a coarser k-mesh as a check (5 atoms, 2,240 k-points): 52 s on 4 vCPUs (Intel Xeon).", "r²SCAN single point (5 atoms, 945 k-points): 16 s on 4 vCPUs (AMD EPYC).", "Together these used 11 vCPU-minutes."]}}